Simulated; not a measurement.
{"formula": "BaMgSe2", "space_group": "Cmcm", "property": "Seebeck coefficient against doping and temperature", "of": {"carriers": "holes"}, "method": {"name": "Boltzmann equation at a constant relaxation time, on HSE06's bands with spin–orbit coupling, as our own script fitted them to its levels and r²SCAN's", "program": "The DFT code and BoltzTraP2 26.3.1", "known_error": "In our only tests with gaps over 1 eV in r²SCAN, on three oxides and TiCoSb, whose gaps reach 2.2 eV, it fell short of all 14 measured coefficients, typically by a third."}, "notes": ["BoltzTraP2 interpolated the bands from 240 k-points that symmetry leaves distinct, and misses further points near the edges by about 1 meV.", "Each mass is that of one parabolic band with as many holes and the same conductivity or Seebeck coefficient.", "The values without an axis are for grains of all orientations side by side.", "While one sign of carrier conducts, the coefficient depends on how the relaxation time changes with energy, and not on its length. The second set of values has scattering in proportion to the density of states, which in doped crystals missed measurements by more, nearly always falling short, and sometimes had the wrong sign.", "The highest power factor is sought among the dopings of 10¹⁷ to 10²¹ per cm³ that give the coefficient the carriers' own sign, and leave the Fermi level within 0.5 eV of the gap.", "Doping only moves the Fermi level in the static crystal's bands, which is crude at 10²¹ per cm³. Phonon drag and polarons are left out, and whether the crystal can be so doped or so heated isn't calculated.", "The remaining notes are on the crystal's structure and ground state.", "The gap in r²SCAN+rVV10 is typically 20 to 30% too narrow, by our tests."], "values": {"net_doping_per_cm3": [1e+18, 1e+19, 1e+20, 1e+21], "seebeck_coefficient_microvolt_per_K": {"300 K": [502, 307, 138, 43], "600 K": [610, 413, 225, 87], "900 K": [675, 478, 285, 124]}, "seebeck_coefficient_with_scattering_by_density_of_states_microvolt_per_K": {"300 K": [428, 236, 81, 12], "600 K": [533, 336, 153, 28], "900 K": [595, 397, 206, 53]}, "seebeck_coefficient_by_axis_microvolt_per_K": {"a": {"300 K": [497, 304, 143, 60], "600 K": [626, 430, 246, 113], "900 K": [706, 508, 316, 156]}, "b": {"300 K": [494, 299, 129, 22], "600 K": [590, 392, 203, 52], "900 K": [645, 447, 253, 88]}, "c": {"300 K": [503, 309, 139, 43], "600 K": [611, 414, 227, 88], "900 K": [676, 478, 286, 123]}}, "conductivity_over_relaxation_time_1e18_per_ohm_m_s": {"300 K": [0.042, 0.41, 3.7, 26], "600 K": [0.035, 0.34, 3.3, 25], "900 K": [0.029, 0.29, 2.8, 23]}, "conductivity_over_relaxation_time_by_axis_1e18_per_ohm_m_s": {"a": {"300 K": [0.0084, 0.082, 0.73, 6.8], "600 K": [0.0073, 0.073, 0.71, 6.8], "900 K": [0.0069, 0.069, 0.69, 6.6]}, "b": {"300 K": [0.016, 0.16, 1.4, 6.9], "600 K": [0.012, 0.12, 1.1, 6.2], "900 K": [0.009, 0.09, 0.85, 5.3]}, "c": {"300 K": [0.1, 0.99, 9.1, 65], "600 K": [0.085, 0.84, 8.1, 62], "900 K": [0.072, 0.72, 7.0, 57]}}, "fermi_level_below_the_valence_band_top_eV": {"300 K": [-0.08, -0.02, 0.06, 0.25], "600 K": [-0.23, -0.11, 0.02, 0.23], "900 K": [-0.41, -0.23, -0.04, 0.2]}, "conductivity_mass_in_electron_masses": {"300 K": [0.68, 0.69, 0.75, 1.1], "600 K": [0.81, 0.82, 0.86, 1.1], "900 K": [0.96, 0.96, 0.99, 1.2]}, "seebeck_mass_in_electron_masses": {"300 K": [1.1, 1.1, 1.2, 1.4], "600 K": [1.2, 1.2, 1.3, 1.5], "900 K": [1.4, 1.4, 1.4, 1.6]}, "highest_power_factor_over_relaxation_time_1e10_W_per_m_K2_s": {"300 K": 7.2, "600 K": 20, "900 K": 36}, "doping_at_that_power_factor_per_cm3": {"300 K": 1e+20, "600 K": 4e+20, "900 K": 7e+20}, "seebeck_coefficient_at_that_power_factor_microvolt_per_K": {"300 K": 123, "600 K": 133, "900 K": 144}, "gap_of_these_bands_eV": 2.72}, "structure": {"cell": {"a": 4.306, "b": 14.663, "c": 7.44}, "sites": [["Ba", "4c", 0, 0.3818, 0.25], ["Mg", "4c", 0, 0.1177, 0.25], ["Se", "4a", 0, 0, 0], ["Se", "4c", 0, 0.7117, 0.25]], "relaxed_in": "r²SCAN+rVV10", "starting_structure": "a calculated one, made by putting other elements into a structure from the Materials Project or the Crystallography Open Database and relaxing it with the learned potential PET-OMat"}, "ground_state": {"method": "r²SCAN+rVV10", "program": "dft", "energy_above_hull_meV_per_atom": 28, "magnetic_order": "none"}, "notes_on_the_results": {"notes": ["The bands are r²SCAN's, corrected by a fit to HSE06's own levels at 42 k-points. Near the edges the fit misses a point that is left out of it by about 1 meV, on average.", "The bands have a gap of 2.72 eV, against a gap of 2.32 eV in r²SCAN with spin–orbit coupling.", "Within 0.3 eV of their top, the valence bands have maxima at Γ (one valley) and at Γ (one valley, 0.29 eV lower)."]}, "run_times": {"this_property": ["r²SCAN single point, 2 runs (8 atoms): 9 s (48 k-points) and 11 s (160 k-points) on 4 vCPUs (AMD EPYC).", "r²SCAN single point with band energies, 2 runs (8 atoms, 48 k-points): 9 s (bands at 8 k-points) and 20 s (bands at 71 k-points) on 4 vCPUs (AMD EPYC).", "r²SCAN+SOC single point with band energies, 4 runs (8 atoms, 48 k-points): from 10 s (bands at 37 k-points) to 39 s (bands at 132 k-points) on 16 vCPUs, summing to 86 s.", "Gaussian-process model of a hybrid's correction to the bands, 3 runs: 1 to 2 s each on 4 vCPUs (AMD EPYC), summing to 4 s.", "HSE06+SOC single point with band energies, 2 runs (8 atoms, 36 k-points, light settings): 54 s (bands at 18 k-points) and 2.1 min (bands at 12 k-points) on 16 vCPUs.", "BoltzTraP2, band interpolation and Boltzmann transport (8 atoms, 7 bands, 240 irreducible k-points): 4 s on 4 vCPUs (AMD EPYC).", "BoltzTraP2, band interpolation and search for valleys (8 atoms, 7 bands, 240 irreducible k-points): 3 s on 4 vCPUs (AMD EPYC).", "Together these used 74 vCPU-minutes."]}}